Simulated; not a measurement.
{"property": "capture of carriers at a defect's level", "host": "zinc-blende BAs", "formula": "BAs", "space_group": "F-43m", "defect": "an interstitial H", "symbol": "H_i", "level": "(0/-1)", "method": "Every value is calculated by DFT, and not measured, in our plane-wave PAW DFT code. Each is under its method's name: the screened hybrid HSE06; DD-r²SCAN, which is r²SCAN with a share of 1/ε∞ = 0.107 of unscreened exact exchange; the middle-range hybrid HISS; or plain r²SCAN, whose gap is too narrow. The cell has 216 sites, on r²SCAN's lattice, with a shifted 2×2×2 k-mesh and smooth cutoffs centred on 480 eV (HSE06 and HISS) and 510 eV (DD-r²SCAN and r²SCAN). The defect's runs and the band edges take large frozen cores for As. Each charge's start came from a search of many sites, shapes and spins in r²SCAN and HSE06, on an earlier build. HSE06 relaxed those starts. To find two states that a downhill path joins, one charge's structure is then given the other charge and relaxed. Each method relaxed both states at those spins, and followed each along the line through the minima, with closed shells kept unpolarised. Lower electronic states were searched for at both minima's structures, and not at the other points. The points take a looser SCF tolerance than the default, which moved a test's energy by under 0.2 meV. Where the carrier leaves its orbital on the defect, the difference of the two curves is extended as a straight line. Levels have Kumagai and Oba's correction (Phys. Rev. B 89, 195205), and count from that method's own band edges. The ions beyond the cell are added, as a second vibration that a point charge displaces, to the relaxation energies, Huang–Rhys factors, light, barriers and cross-sections. Cross-sections follow Alkauskas, Yan and Van de Walle (Phys. Rev. B 90, 075202), on each method's anharmonic curves. All take HSE06's electron–phonon coupling with the bands within 26 meV of the edge, uncorrected for the cell's charge, and a point charge's Sommerfeld factor at HSE06's harmonic mean mass. That analysis is by our own code. There is no spin–orbit coupling, dispersion term, vibrational entropy or narrowing of the gap by vibrations.", "lab_check": {"result": "This kind missed most of the marks that were set before it was compared with measurements. Only its levels passed. The figures are HSE06's, mostly for Si, Ge and GaN, and no gate oxide or silicon nitride was checked.", "levels": "Passed in HSE06 and DD-r²SCAN, and missed in the other two. 55 of 57 were found, and missed by 0.13 eV on average (10% of the gap), and by up to 0.67. DD-r²SCAN's missed by 0.13, HISS's by 0.18 and r²SCAN's by 0.28. Differences within a host missed by 0.14 eV, which is 90% of their mean size, though those over 0.2 eV had the right sign in 93% of pairs. The only three in oxides (Ga₂O₃ and ZnO) were all about 0.4 eV too shallow (34 to 71% of their depth). HSE06's gaps of GaN and AlN are 8% too narrow, and the other hybrids' 5 to 16% too wide. Oxides' gaps may be further off.", "relaxation_energies": "Missed. 20 were too large by 0.17 eV on average (53% of the measured mean), as an offset and not a factor, and the other hybrids' were larger still. In GaN about 0.07 eV of that comes from how the measured ones are defined. Changes within a host were good to 28%, and those over 0.1 eV had the right sign in 96% of pairs. Ten phonon energies were 37% too low, largely as they leave out the ions beyond the cell.", "light": "Missed. All 16 energies were too low, by 0.45 eV on average (17%; DD-r²SCAN's missed by 12% and HISS's by 11%) and by up to 1.3 in ZnO, though changes over 0.2 eV within a host all had the right sign. Ten widths in GaN were within 11% on average, but their order was unreliable.", "cross_sections": "Missed badly. 30 of 44 got a value. The 16 that release under three times their relaxation energy were off by a median factor of 10, and by up to 10⁵. The other 14 were off by a median factor of about 6,000, and by up to 10¹⁰ or more, nearly all too low, as were all 7 at attractive centres.", "barriers": "Missed. The cross-sections' own had a value for only 11, which missed by 0.02 eV on average, or as much as their size. Of the 16 classical barriers on the curves, 8 were under 0.1 eV, and the rest were 0.12 to 2.3 eV. So a high barrier or a small cross-section here doesn't show that the real capture is slow."}, "known_error": "A random sample, of 69 levels of 25 defects, was repeated in HSE06 in a cell about twice as large, at one k-point. In gaps over 2 eV the levels moved by 0.3% of the gap on average, the relaxation energies by 1.5% of their mean and the barriers by 5% of theirs. In narrower gaps those were 1.3%, 7% and 27%, the last mostly in a few cases. Cross-sections typically moved under twofold, but at worst by over 10⁵ (in Ge). By the later, fuller set of those repeats, about one in nine distances between the minima, and one in seven Huang–Rhys factors, moved by 10% or more. Searching 26 crossings in all coordinates changed their barriers by about 20% of their mean, and lowered 5 by over 0.1 eV. In a small cell, VASP's HSE06 repeated 172 sums of the two relaxation energies to 0.3% of their mean in the wider gaps, and to 0.5% in the narrower. In one more it ended in another electronic state, and was 55% higher. A barrier that rests on an extended curve is rough. Searching 61 defects again, with three times the random moves, found a lower state at 7 of their 183 stable charges (4%).", "definitions": "Q is the mass-weighted distance along the straight line from the higher charge's minimum (x = 0) to the lower's (x = 1). A charge's relaxation energy is its energy at the other's structure above its own minimum. Its phonon energy is from the cell's curvature along Q about that minimum, and its Huang–Rhys factor counts the phonons in its relaxation. A barrier on the curves is the least classical energy at which the two states meet, with the carrier at its band's edge. Tunnelling or a crossing off the line can make a real activation energy far lower, and a repulsive centre's field adds to it. Marcus's is (released − λ)²/4λ, for the mean relaxation energy λ, where the two are within twofold. A capture is inverted if it releases more than the final charge's relaxation energy. Light's energies are vertical ones, between the level and that band's edge. They're given where they lie in the gap and both charges keep the carrier on the defect, and don't show that it glows. A width is at half height, for a Gaussian. It takes one vibration along the line for all those in the cell, and so is narrower than they would give wherever soft and stiff ones both take part. A cross-section is for direct capture by many phonons alone, into one final structure, and is the coefficient over √(3kT/m), with the density-of-states mass. It leaves out capture through excited or hydrogen-like states, other vibrations, Auger capture and light, so a real one can be far larger. The carrier is taken to be in its band, though many oxides trap holes by themselves. A host's atom between the sites, with an empty site beside it, has sometimes just swung aside by about 1 Å, with its bonds whole. A small v is a vacancy.", "notes_with_values_in_HSE06_unless_they_name_another_method": ["Some of these results are doubtful; see the notes after them."], "band_gap_eV": {"HSE06": 1.83, "DD-r²SCAN": 1.88, "HISS": 2.15, "r²SCAN": 1.38}, "level_above_valence_band_eV": {"HSE06": 0.66, "DD-r²SCAN": 0.67, "HISS": 0.78, "r²SCAN": 0.43}, "distance_between_the_minima_u½Å": {"HSE06": 1.95, "DD-r²SCAN": 1.9, "HISS": 1.99, "r²SCAN": 1.84}, "longest_move_of_an_atom_Å": {"HSE06": 0.44, "DD-r²SCAN": 0.43, "HISS": 0.45, "r²SCAN": 0.41}, "states": [{"charge": 0, "net_spin_μB": 1, "structure_in_HSE06": "One H lies between the sites, with 1 B at 1.27 Å.", "relaxation_is_a_rough_one_from_an_extended_curve_in": "r²SCAN", "relaxation_energy_eV": {"HSE06": 0.22, "DD-r²SCAN": 0.22, "HISS": 0.2, "r²SCAN": 0.21}, "phonon_energy_meV": {"HSE06": 29, "DD-r²SCAN": 28, "HISS": 26, "r²SCAN": 27}, "Huang_Rhys_factor": {"HSE06": 7.8, "DD-r²SCAN": 7.9, "HISS": 7.7, "r²SCAN": 7.5}}, {"charge": -1, "net_spin_μB": 0, "structure_in_HSE06": "One H lies between the sites, with 1 B at 1.20 Å. Of the host's other atoms, these have drawn apart: As–B from 2.07 to 2.79 Å.", "relaxation_energy_eV": {"HSE06": 0.47, "DD-r²SCAN": 0.46, "HISS": 0.55, "r²SCAN": 0.4}, "phonon_energy_meV": {"HSE06": 36, "DD-r²SCAN": 35, "HISS": 38, "r²SCAN": 34}, "Huang_Rhys_factor": {"HSE06": 13.0, "DD-r²SCAN": 13.0, "HISS": 15.0, "r²SCAN": 12.0}}], "electron_capture": {"reaction": "H_i(0) + e⁻ → H_i(-1)", "centre": "neutral", "energy_released_eV": {"HSE06": 1.16, "DD-r²SCAN": 1.21, "HISS": 1.37, "r²SCAN": 0.94}, "barrier_rests_on_an_extended_curve_in": "HSE06, DD-r²SCAN and HISS", "barrier_on_the_curves_eV": {"HSE06": 0.88, "DD-r²SCAN": 1.1, "HISS": 0.91, "r²SCAN": 0.46}, "Marcus's_barrier_eV": {"r²SCAN": 0.34}, "emitted_light_eV": {"HSE06": 0.69, "DD-r²SCAN": 0.75, "HISS": 0.82, "r²SCAN": 0.55}, "its_width_at_0_K_eV": {"HSE06": 0.29, "DD-r²SCAN": 0.29, "HISS": 0.34, "r²SCAN": 0.26}, "absorbed_light_that_frees_the_carrier_eV": {"HSE06": 1.39, "DD-r²SCAN": 1.43, "HISS": 1.57}, "direct_multiphonon_cross_section_at_300_K_cm²": {"HSE06": 3e-19, "DD-r²SCAN": 5.5e-20, "HISS": 9.8e-20, "r²SCAN": 8.9e-18}, "its_range_among_the_hybrids_in_decades": 0.7, "in_HSE06": {"coupling_eV_per_u½Å": 0.032, "coupling_taken_at": "H_i(-1)", "Sommerfeld_factor_at_300_K": 1.0, "coefficient_at_300_K_cm³_per_s": 6e-12, "cross_section_cm²": {"150 K": 6.6e-20, "450 K": 1.1e-18}, "its_activation_energy_near_300_K_eV": 0.08}}, "hole_capture": {"reaction": "H_i(-1) + h⁺ → H_i(0)", "centre": "attractive", "energy_released_eV": {"HSE06": 0.66, "DD-r²SCAN": 0.67, "HISS": 0.78, "r²SCAN": 0.43}, "barrier_rests_on_an_extended_curve_in": "HSE06, DD-r²SCAN and r²SCAN", "barrier_on_the_curves_eV": {"HSE06": "0.4 to 0.7, by where the extension begins", "DD-r²SCAN": "0.4 to 0.7, by where the extension begins", "HISS": "not found, as the level stops moving", "r²SCAN": 0.11}, "Marcus's_barrier_eV": {"r²SCAN": 0.01}, "emitted_light_eV": {"HSE06": 0.44, "DD-r²SCAN": 0.45, "HISS": 0.58}, "its_width_at_0_K_eV": {"HSE06": 0.13, "DD-r²SCAN": 0.13, "HISS": 0.13}, "absorbed_light_that_frees_the_carrier_eV": {"HSE06": 1.13, "DD-r²SCAN": 1.13, "HISS": 1.33, "r²SCAN": 0.83}, "doubts_on_the_cross_section": "An attractive centre often captures much faster through its hydrogen-like states. A value over 9.0e-14 cm² passes what s-wave scattering allows at 300 K, so it only shows that the capture is very fast.", "direct_multiphonon_cross_section_at_300_K_cm²": {"r²SCAN": 1.2e-13}, "in_HSE06": {"coupling_eV_per_u½Å": 0.083, "coupling_taken_at": "H_i(0)", "Sommerfeld_factor_at_300_K": 8.2}}, "agreement_between_methods": {"the_level_lies": {"in the gap's lower half": "HSE06, DD-r²SCAN, HISS and r²SCAN"}, "the_electron's_capture_is": {"inverted": "HSE06, DD-r²SCAN, HISS and r²SCAN"}, "the_hole's_capture_is": {"inverted": "HSE06, DD-r²SCAN, HISS and r²SCAN"}, "range_of_λ_among_the_hybrids_as_percent_of_its_mean": 11}, "atoms_in_HSE06": {"orbital_that_takes_the_carrier": "By Löwdin's projections at x = 0.5 and one k-point, which can make like atoms differ, it has 36% on As4 (mostly p) and 11% on H1 (mostly s), and 11% on the half of the atoms that is furthest from the defect.", "bonds_and_near_distances_that_change_most_Å_from_0_to_-1": ["As4–B1 2.330 → 2.787", "B1–H1 1.270 → 1.201", "As1–B1 2.083 → 2.020", "As2–B1 2.083 → 2.020", "B1–As3 2.083 → 2.020", "As5–B5 2.076 → 2.050"], "columns": "atom | place at x = 0, in Å from the defect's middle | move to x = 1, in Å | moments at x = 0 and 1, in μB | Bader charges likewise", "nearest_atoms": ["H1 | 0.00 0.00 0.00 | 0.21 0.21 -0.21 | 0.13 0.00 | -0.38 -0.60", "B1 | -0.73 -0.73 0.73 | 0.25 0.25 -0.25 | 0.05 0.00 | 0.36 0.73", "As1 | -2.16 0.34 -0.34 | 0.04 0.01 -0.01 | 0.07 0.00 | -0.16 -0.20", "As2 | 0.34 0.34 2.16 | 0.01 0.01 -0.04 | 0.07 0.00 | -0.16 -0.20", "As3 | 0.34 -2.16 -0.34 | 0.01 0.04 -0.01 | 0.07 0.00 | -0.16 -0.20", "B2 | 1.52 1.52 0.92 | 0.03 0.03 0.00 | 0.01 0.00 | 0.21 0.22", "B3 | -0.92 1.52 -1.52 | 0.00 0.03 -0.03 | 0.01 0.00 | 0.21 0.22", "B4 | 1.52 -0.92 -1.52 | 0.03 0.00 -0.03 | 0.01 0.00 | 0.21 0.22", "As4 | -2.08 -2.08 2.08 | -0.01 -0.01 0.01 | 0.20 0.00 | -0.15 -0.20", "B5 | -0.89 -3.28 3.28 | -0.05 -0.02 0.02 | 0.02 0.00 | 0.20 0.22", "As5 | -2.08 -4.47 4.47 | -0.01 -0.02 0.02 | 0.02 0.00 | -0.20 -0.20"]}, "curves_in_HSE06": {"columns": "x | Q in u½Å | the cell's energy in eV above its own minimum, of H_i(0) | of H_i(-1). Brackets mark a point that the curve leaves out, as one charge's electrons are changing their state there or before it, and a dash one that wasn't obtained.", "points": ["-1.44 | -2.80 | 2.686 | (3.973)", "-1.19 | -2.31 | 1.471 | (2.694)", "-0.89 | -1.73 | 0.639 | 1.748", "-0.68 | -1.33 | 0.315 | 1.314", "0.00 | 0.00 | 0.000 | 0.471", "0.25 | 0.49 | 0.020 | 0.277", "0.50 | 0.97 | 0.066 | 0.130", "0.75 | 1.46 | 0.132 | 0.034", "1.00 | 1.95 | 0.224 | 0.000", "1.52 | 2.95 | (0.568) | 0.168", "1.96 | 3.81 | (1.128) | 0.626", "2.40 | 4.66 | (1.993) | 1.417", "2.85 | 5.54 | (3.219) | 2.603"]}, "host_crystal": {"primitive_cell_Å": ["2.3922 -2.3922 0.0000", "-2.3922 0.0000 -2.3922", "2.3922 2.3922 0.0000"], "supercell_matrix": [[-3, 0, 3], [-3, 0, -3], [-3, -6, -3]], "nearest_image_Å": 14.4, "means_over_directions_in_r²SCAN": {"optical_permittivity": 9.33, "static_permittivity": 9.39, "mean_longitudinal_optical_phonon_meV": 87}, "masses_of_one_band_and_valley_in_HSE06": {"electron": {"density_of_states": 0.35, "harmonic_mean": 0.28}, "hole": {"density_of_states": 0.47, "harmonic_mean": 0.22}}}, "notes_on_the_results": {"notes_with_values_in_HSE06_unless_they_name_another_method": ["This H_i(0) lies 0.31 eV above the lowest that was found at that charge, and so is metastable. The level between the two charges' lowest states is at 0.98 eV from the valence band's edge.", "In HISS the level stops moving along the line before it reaches the valence band. An excited state, which an extended curve may follow, or other motions could still take it there, so this doesn't show that holes are captured slowly."]}, "run_times": ["HSE06 relaxation and search for lower electronic states in our DFT code, 4 runs (217 atoms): 41 to 55 s each on one H100.", "HSE06 in our DFT code: both charges' relaxations, the points of both curves, and the searches for lower electronic states (217 atoms): 411 s on one H100.", "HSE06 relaxation of the perfect supercell, and band edges in the primitive cell, in our DFT code (216 atoms): 16 s on one H100.", "HSE06 electron–phonon couplings with the band edges in our DFT code (217 atoms): 355 s on one H100.", "DD-r²SCAN in our DFT code: both charges' relaxations, the points of both curves, and the searches for lower electronic states (217 atoms): 601 s on one H100.", "DD-r²SCAN relaxation of the perfect supercell, and band edges in the primitive cell, in our DFT code (216 atoms): 26 s on one H100.", "HISS in our DFT code: both charges' relaxations, the points of both curves, and the searches for lower electronic states (217 atoms): 423 s on one H100.", "HISS relaxation of the perfect supercell, and band edges in the primitive cell, in our DFT code (216 atoms): 27 s on one H100.", "r²SCAN in our DFT code: both charges' relaxations, the points of both curves, and the searches for lower electronic states (217 atoms): 5,662 s on 32 vCPUs (Intel Xeon).", "r²SCAN relaxation of the perfect supercell, and band edges in the primitive cell, in our DFT code (216 atoms): 161 s on 32 vCPUs (Intel Xeon)."]}